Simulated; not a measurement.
{"fragment": "CH3NCH2", "formula": "C2H5N", "face": "tetragonal MoSi₂(112)", "about": "Part of a network of reactions for the thermal atomic layer deposition of MoSi2 on itself. The slab was cut from the crystal at rev-vdW-DF2's lattice (a = 3.215, c = 7.867 Å), and is 8.3 Å thick, with its lowest 57% of atoms held and Si outermost. In rev-vdW-DF2 it had the lowest surface energy of 19 endings of 9 low-index faces that aren't polar, each in its smallest cell, at chemical potentials midway between those of the film's equilibria with its two neighbouring solids. In rev-vdW-DF2's tests of this slab with Cl, CO and an adatom, a finer k-mesh than the energies' moved an energy of adsorption by up to 0.02 eV (1.8%), a wider cell (where the site was the same) by 0.03 eV (2.3%), and more held layers by 0.09 eV (7.4%), where the percentages are of those energies' mean size. Its outer atoms shift off their symmetric places, in patterns that lie within 0.02 eV a cell of one another. The film is taken to be this form of the crystal, though it may grow in another, or be amorphous.", "method": "Plane-wave PAW DFT. rev-vdW-DF2 made the structures and vibrations, from starts that learned potentials proposed, and r²SCAN+rVV10, optB88-vdW and RPBE are single points on those structures. optB88-vdW is close kin to rev-vdW-DF2, so their agreement shows little, and RPBE has no dispersion, so it binds large fragments too weakly. A star marks what is adsorbed. Each fragment is alone in its cell on a clean face, where a film that grows is crowded and rough. Energies are electronic, with no zero-point energy unless they say so. The slab is Mo24Si60, with its lowest 48 atoms held, in a cell of 1.24 nm² by 25 Å, with a dipole correction. Its k-mesh is 2×2 shifted for structures and 3×3 for energies, which are extrapolated from a Gaussian smearing of 0.2 eV. Each energy had a search for lower electronic states. rev-vdW-DF2's also tested for a magnet, and the other methods have spin only where it found one. Free molecules and solids were relaxed in rev-vdW-DF2 too, in cells and meshes of their own, and each method has one cutoff for them and the slab. Atoms count as bonded within 1.22 times the sum of their covalent radii plus 0.1 Å, and hollows of different stacking aren't told apart. Wavenumbers are with the slab held still, so by the reduced mass the stretch of a bond to one of its atoms is too low, by up to about half where that atom is much the lighter.", "search": "The learned potential PET-MAD relaxed 112 starts, which were made by docking it at random sites. It then tried 64 changes to the lowest. Another learned potential relaxed 144 more starts. DFT relaxed 5 of the proposed structures.", "known_errors": ["Against 9 binding energies of H, O and small molecules on Ru, Rh and Ir, derived from measurements, the mean absolute error was 0.33 eV (29% of the mean size) in rev-vdW-DF2, 0.49 (43%) in r²SCAN+rVV10, 0.33 (29%) in optB88-vdW and 0.29 (25%) in RPBE. In rev-vdW-DF2, all of them were too strong. RPBE's error is mostly that of NH₃ and two alkanes, which it binds too weakly or not at all. In rev-vdW-DF2, 7 differences between them of over 0.2 eV (0.61 on average) were 25% off, and 100% had the right sign. So rev-vdW-DF2 missed our pass mark (0.2 eV and 25%, with differences under 50% off and 85% right in sign). Trends between faces are barely tested. No measured case had a halogen, a precursor or a large ligand, or was on Mo or a compound.", "A random 75 early fragments were searched again, about three times as hard and from another seed. In rev-vdW-DF2 that found a state over 0.1 eV lower (3% of a mean formation energy) in 6 of them, by at most 0.8 eV. The larger ones among them had had about 50 to 65 starts on PET-MAD, where later ones have 112."], "adsorption_energy_eV": {"reaction": "CH3NCH2(g) → CH3NCH2*", "rev-vdW-DF2": -1.63, "r²SCAN+rVV10": -1.82, "optB88-vdW": -1.66, "RPBE": -0.84, "range": "0.98 eV, 66% of their mean size (0.19 eV without RPBE)", "signs": "agree"}, "formation_energy_eV": {"reaction": "2 CH4(g) + NH3(g) → CH3NCH2* + 3 H2(g)", "rev-vdW-DF2": 1.47, "r²SCAN+rVV10": 1.67, "optB88-vdW": 1.39, "RPBE": 2.48, "range": "1.09 eV, 62% of their mean size (0.28 eV without RPBE)", "signs": "agree"}, "desorption": {"about": "Whole, by detailed balance with an ideal gas, assuming that every collision sticks with no barrier, on 15 sites a nm². It may react sooner. The adsorbate's atoms vibrate harmonically on a rigid slab, with imaginary modes and those under 50 cm⁻¹ raised to that, which understates the entropy of what is loosely bound.", "°C": [200, 300, 400], "rev-vdW-DF2_zero_point_change_on_adsorbing_eV": 0.06, "free_energy_of_adsorption_at_10_Pa_eV": {"rev-vdW-DF2": [-0.27, 0.01, 0.28], "r²SCAN+rVV10": [-0.46, -0.18, 0.09], "optB88-vdW": [-0.29, -0.02, 0.25], "RPBE": [0.53, 0.8, 1.07]}, "log10_rate_constant_per_s": {"rev-vdW-DF2": [1.2, 4.1, 6.1], "r²SCAN+rVV10": [-0.8, 2.5, 4.7], "optB88-vdW": [1.0, 3.9, 5.9], "RPBE": [9.7, 11.1, 12.0], "range": [10.5, 8.6, 7.3], "range_without_RPBE": [2.0, 1.6, 1.4]}}, "in_rev-vdW-DF2": {"bonded": "C to 1 Si; N to 1 Si", "bonds_to_the_slab_Å": {"C1–Si(s)": [1.93], "N4–Si(s)": [1.76]}, "own_bonds_Å": {"C1–H2": 1.11, "C1–H3": 1.11, "C1–N4": 1.47, "N4–C5": 1.45, "C5–H6": 1.11, "C5–H7": 1.1, "C5–H8": 1.1}, "bader_charge_e": -1.3, "bader_charges_e": {"C1": -0.3, "H2": 0.01, "H3": 0.01, "N4": -1.39, "C5": 0.34, "H6": 0.0, "H7": 0.01, "H8": 0.01}, "work_function_eV": {"clean": 4.58, "with_it": 4.17}, "largest_move_of_a_slab_atom_Å": 0.54, "wavenumbers_cm-1": "81 126 196 214 271 322 460 614 728 934 1079 1098 1114 1149 1220 1385 1407 1421 1444 2876 2883 2919 2930 2990", "poses_and_their_eV_above_it_on_the_structures_mesh": [["C to 1 Si; N to 1 Si", 0.0], ["C to 1 Si; N to 1 Mo and 1 Si", 0.08], ["C to 1 Si; N to 1 Si", 0.1], ["C to 1 Si; N to 1 Mo and 1 Si", 0.21], ["C to 1 Si; N to 1 Si", 0.3]], "structure_Å": "C1 0.00 0.00 1.76; H2 0.59 0.78 2.26; H3 -0.09 -0.87 2.44; N4 -1.31 0.53 1.39; C5 -1.98 1.25 2.47; H6 -1.43 2.17 2.75; H7 -3.00 1.52 2.17; H8 -2.04 0.60 3.36; Si(s) 0.86 -0.46 0.09; Si(s) -1.92 0.26 -0.24"}, "run_times": ["a search for a fragment's poses with the learned potential PET-MAD (92 atoms): 626 s on 16 vCPUs (AMD EPYC).", "relaxations with a learned potential, and not DFT (92 atoms): 36 s on one shared H100.", "rev-vdW-DF2 relaxation of a slab, 6 runs (84 to 92 atoms): 23 to 166 s each on 16 vCPUs (AMD EPYC, Intel Xeon).", "rev-vdW-DF2 single point on a slab, with a search for lower electronic states, 4 runs (84 to 92 atoms): 16 to 335 s each on 16 vCPUs (AMD EPYC).", "r²SCAN+rVV10 single point on a slab, with a search for lower electronic states, 2 runs (84 to 92 atoms): 92 to 155 s each on 16 vCPUs (AMD EPYC).", "optB88-vdW single point on a slab, with a search for lower electronic states, 2 runs (84 to 92 atoms): 29 to 55 s each on 16 vCPUs (AMD EPYC).", "RPBE single point on a slab, with a search for lower electronic states, 2 runs (84 to 92 atoms): 33 to 41 s each on 16 vCPUs (AMD EPYC).", "rev-vdW-DF2 force constants of an adsorbate by finite differences in the DFT code, 2 runs (92 atoms): 418 to 442 s each on 16 vCPUs (AMD EPYC)."]}